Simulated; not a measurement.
{"formula": "Ti2FeNi9", "space_group": "P4/mmm", "property": "plasma frequency and Fermi velocity", "method": {"name": "r²SCAN", "program": "The DFT code and BoltzTraP2 26.3.1", "known_error": "In our tests on 28 metals, its plasma frequencies missed the measured ones by 13% in the median and were mostly too high, most of all in the magnets Fe and FeSn, at 1.7 and 2.6 times the measured."}, "notes": ["BoltzTraP2 interpolated the bands from 945 irreducible k-points. The sums over the Fermi surface are at 300 K, without spin–orbit coupling. The plasma frequency is Drude's, unscreened. All electrons are taken to have one mean free path λ, which isn't calculated. Correlations that make electrons heavier are left out.", "These are the figures of the magnetic order that is given, and can change much with that order.", "The remaining notes are on the crystal's structure and ground state.", "r²SCAN puts the magnetic metals Cr, Fe and Co too low in energy beside many of their compounds, so one that has been made can seem unstable, most of all where that element is among its competing phases.", "r²SCAN can give a metal moments that are too large, or that the real one lacks, and can choose the wrong order."], "caution": "The crystal's structure or ground state is in some doubt; see the notes after the results.", "values": {"plasma_frequency_eV": 2.58, "rms_fermi_velocity_1e5_m_per_s": 2.9, "resistivity_times_mean_free_path_1e-16_ohm_m2": 29.5, "lowest_plasma_frequency_eV": 2.41, "highest_plasma_frequency_eV": 2.66, "resistivity_times_mean_free_path_along_best_axis_1e-16_ohm_m2": 26.4, "resistivity_times_mean_free_path_along_worst_axis_1e-16_ohm_m2": 38.5, "spin_polarisation_of_current_percent": 1}, "structure": {"cell": {"a": 3.555, "c": 10.653}, "sites": [["Ti", "2g", 0, 0, 0.3305], ["Fe", "1a", 0, 0, 0], ["Ni", "1c", 0.5, 0.5, 0], ["Ni", "2e", 0, 0.5, 0.5], ["Ni", "2h", 0.5, 0.5, 0.3322], ["Ni", "4i", 0, 0.5, 0.1625]], "relaxed_in": "r²SCAN", "starting_structure": "a calculated one from the Alexandria database"}, "ground_state": {"method": "r²SCAN", "program": "dft", "energy_above_hull_meV_per_atom": 22, "magnetic_order": "ferromagnetic", "kind_of_order_is_decided_in_this_method": false}, "notes_on_the_results": {"notes": ["The plasma frequency is 2.66 eV in the ab plane and 2.41 along c, with a root mean square of 2.58.", "The resistivity times λ is 26.4 × 10⁻¹⁶ Ω m² in the ab plane and 38.5 along c, with a harmonic mean of 29.5.", "The mean plasma frequency is 1.84 eV for the majority spin and 1.82 eV for the minority spin, which add in squares. In these sums the two spins have 0.05 and 0.29 states per eV and atom, with root-mean-square velocities of 5.22 and 2.22 × 10⁵ m/s. With one relaxation time, the current's spin polarisation is 1%, in favour of the majority spin.", "The remaining notes are on the crystal's structure and ground state.", "The magnetic order is undecided, since the lowest states are too close to rank with confidence."]}, "run_times": {"this_property": ["r²SCAN single point with band energies, 9 runs (12 atoms, 784 k-points, spin-polarised): from 16 s (bands at 60 k-points) to 48 s (bands at 320 k-points) on 16 vCPUs, summing to 4.8 min.", "BoltzTraP2, band interpolation and Boltzmann transport, 4 runs (12 atoms): from 6 s (16 bands, 60 irreducible k-points) to 16 s (16 bands, 945 irreducible k-points) on 4 vCPUs (Intel Xeon), summing to 45 s.", "Together these used 80 vCPU-minutes."]}}